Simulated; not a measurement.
{"formula": "Rb3Y3TiS8", "space_group": "R-3m", "property": "effective masses", "method": {"name": "r²SCAN+rVV10 without spin–orbit coupling or phonons, as the bare bands' conductivity masses, averaged over each edge's carriers at 300 K", "program": "The DFT code and BoltzTraP2 26.3.1", "known_error": "In our tests against HSE06 with spin–orbit coupling, r²SCAN's mean masses were 8% off for the electrons of 12 semiconductors and 13% off for the holes of nine, which were mostly too light."}, "notes": ["A carrier's mass is the harmonic mean over directions.", "The distance to the next band is the least at one k-point, among the states within 0.1 eV of the edge.", "Spin–orbit coupling splits a degenerate valence top, and can make the holes' density-of-states mass lighter.", "The remaining notes are on the crystal's structure and ground state.", "The gap in r²SCAN+rVV10 is typically 20 to 30% too narrow, by our tests."], "structure": {"cell": {"a": 7.819, "c": 23.229}, "sites": [["Rb", "9d", 0.5, 0, 0.5], ["Y", "9e", 0.5, 0, 0], ["Ti", "3a", 0, 0, 0], ["S", "6c", 0, 0, 0.2685], ["S", "18h", 0.1528, 0.8472, 0.0604]], "relaxed_in": "r²SCAN+rVV10", "starting_structure": "a calculated one from the Alexandria database"}, "values": {"electron_mass_mₑ": 1.9, "electron_masses_by_direction_mₑ": {"in the ab plane": 1.5, "along c": 4.2}, "electron_density_of_states_mass_mₑ": 1.7, "effective_density_of_conduction_states_at_300_K_per_cm3": 5.7e+19, "conduction_bottom_at": "Γ", "distance_to_the_next_conduction_band_eV": 0.06, "hole_mass_mₑ": 0.86, "hole_masses_by_direction_mₑ": {"in the ab plane": 0.59, "along c": 11}, "hole_density_of_states_mass_mₑ": 2.0, "effective_density_of_valence_states_at_300_K_per_cm3": 7.3e+19, "valence_top_at": "Γ", "distance_to_the_next_valence_band_eV": 0.0}, "ground_state": {"method": "r²SCAN+rVV10", "program": "dft", "energy_above_hull_meV_per_atom": 34, "magnetic_order": "none"}, "notes_on_the_results": {"notes": ["Two bands meet at the valence top, to within 5 meV."]}, "run_times": {"this_property": ["r²SCAN+rVV10 single point with band energies, 5 runs (15 atoms, 25 k-points): from 3 s (bands at 24 k-points) to 30 s (bands at 320 k-points) on 16 vCPUs, summing to 72 s.", "r²SCAN+rVV10 single point with band energies (15 atoms, 25 k-points, bands at 3 k-points): 9 s on 4 vCPUs (Intel Xeon).", "BoltzTraP2, band interpolation and Boltzmann transport (15 atoms, 6 bands, 220 irreducible k-points): 11 s on 4 vCPUs (AMD EPYC).", "Together these used 21 vCPU-minutes."]}}